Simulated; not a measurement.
{"formula": "K3IBr2", "space_group": "P-3m1", "property": "effective masses", "method": {"name": "r²SCAN+rVV10 without spin–orbit coupling or phonons, as the bare bands' conductivity masses, averaged over each edge's carriers at 300 K", "program": "The DFT code and BoltzTraP2 26.3.1", "known_error": "In our tests against HSE06 with spin–orbit coupling, r²SCAN's mean masses were 8% off for the electrons of 12 semiconductors and 13% off for the holes of nine, which were mostly too light."}, "notes": ["A carrier's mass is the harmonic mean over directions.", "The distance to the next band is the least at one k-point, among the states within 0.1 eV of the edge.", "Spin–orbit coupling on its heavy atoms can change the masses markedly.", "Spin–orbit coupling splits a degenerate valence top, and can make the holes' density-of-states mass lighter.", "Values are capped at 50 mₑ. A heavier mass is only rough, and the interpolation's noise can make it far too light.", "The remaining notes are on the crystal's structure and ground state.", "The gap of a halide in r²SCAN+rVV10 is typically 25 to 35% too narrow, by our tests.", "With spin–orbit coupling a gap in r²SCAN+rVV10 is usually too narrow, so it needn't be nearer the real one than the gap without."], "values": {"electron_mass_mₑ": 0.38, "electron_masses_by_direction_mₑ": {"in the ab plane": 0.39, "along c": 0.37}, "electron_density_of_states_mass_mₑ": 0.38, "effective_density_of_conduction_states_at_300_K_per_cm3": 5.8e+18, "conduction_bottom_at": "Γ", "distance_to_the_next_conduction_band_eV": 1.3, "hole_mass_mₑ": 2.8, "hole_masses_by_direction_mₑ": {"in the ab plane": 1.9, "along c": "over 50"}, "hole_density_of_states_mass_mₑ": 5.4, "effective_density_of_valence_states_at_300_K_per_cm3": 3.1e+20, "valence_top_at": "Γ", "distance_to_the_next_valence_band_eV": 0.0}, "structure": {"cell": {"a": 4.732, "c": 11.6}, "sites": [["K", "1a", 0, 0, 0], ["K", "2d", "1/3", "2/3", 0.3168], ["I", "1b", 0, 0, 0.5], ["Br", "2d", "1/3", "2/3", 0.8417]], "relaxed_in": "r²SCAN+rVV10", "starting_structure": "a calculated one from the Open Quantum Materials Database"}, "ground_state": {"method": "r²SCAN+rVV10", "program": "dft", "energy_above_hull_meV_per_atom": 5, "magnetic_order": "none"}, "notes_on_the_results": {"notes": ["Holes, whose edge lies at Γ: 1.89 mₑ in the ab plane and 810 along c, with a harmonic mean of 2.82. Their density-of-states mass, with all bands and valleys, is 5.38 mₑ. Two bands meet at the edge, to within 5 meV."]}, "run_times": {"this_property": ["r²SCAN+rVV10 single point with band energies, 3 runs (6 atoms, 50 k-points): from 9 s (bands at 27 k-points) to 11 s (bands at 90 k-points) on 4 vCPUs (Intel Xeon), summing to 30 s.", "r²SCAN+rVV10 single point with band energies, 3 runs (6 atoms, 50 k-points): from 5 s (bands at 114 k-points) to 8 s (bands at 320 k-points) on 16 vCPUs (AMD EPYC), summing to 20 s.", "BoltzTraP2, band interpolation and Boltzmann transport (6 atoms, 4 bands, 242 irreducible k-points): 13 s on 4 vCPUs (AMD EPYC).", "Together these used 8.2 vCPU-minutes."]}}